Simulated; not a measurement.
{"formula": "SrMg2Al2N4", "space_group": "Cm", "property": "elastic stiffness", "method": {"name": "r²SCAN, from the stresses under strains of about 1% with the atoms relaxed, at 0 K", "program": "dft", "known_error": "In our tests of r²SCAN on semiconductors and insulators without moments, the bulk modulus was typically 6% from the measured one (167 crystals), and the shear modulus 4%, mostly too high (57)."}, "notes": ["The constants are the independent ones, in Voigt's notation, with x along a and y in the plane of a and b.", "The first three moduli are a polycrystal's, as Hill's means of Reuss's and Voigt's bounds, and they give the sound speeds and the Debye temperature. The hydrostatic bulk modulus is a single crystal's, in the limit of zero pressure. The minimum conductivity is Cahill's estimate of what vibrations alone would carry in the same solid fully disordered, at high temperature, and isn't the crystal's.", "An elastically stable crystal can still have unstable vibrations.", "The remaining notes are on the crystal's structure and ground state.", "The gap in r²SCAN is typically 20 to 30% too narrow, by our tests."], "caution": "The crystal's structure or ground state is in some doubt; see the notes after the results.", "structure": {"cell": {"a": 11.489, "b": 3.316, "c": 8.168, "beta": 134.59}, "sites": [["Sr", "2a", 0, 0, 0], ["Mg", "2a", 0.1788, 0, 0.5511], ["Mg", "2a", 0.6438, 0, 0.8252], ["Al", "2a", 0.3765, 0, 0.1855], ["Al", "2a", 0.8151, 0, 0.4577], ["N", "2a", 0.2653, 0, 0.871], ["N", "2a", 0.4005, 0, 0.6285], ["N", "2a", 0.5988, 0, 0.347], ["N", "2a", 0.7996, 0, 0.2108]], "relaxed_in": "r²SCAN", "starting_structure": "a calculated one, made by putting other elements into a structure from the Materials Project or the Crystallography Open Database and relaxing it with the learned potential PET-OMat"}, "values": {"bulk_modulus_GPa": 138, "shear_modulus_GPa": 90.1, "young_modulus_GPa": 222, "poisson_ratio": 0.23, "elastically_stable": true, "elastic_constants_GPa": {"C11": 231, "C12": 75.8, "C13": 96.1, "C22": 280, "C23": 77.9, "C33": 233, "C44": 87.2, "C55": 113, "C66": 91.6, "C15": 0.7, "C25": -1.8, "C35": 0.4, "C46": -0.6}, "density_g_per_cm3": 3.69, "hydrostatic_bulk_modulus_GPa": 138, "bulk_modulus_bounds_GPa": [138, 138], "shear_modulus_bounds_GPa": [88.9, 91.4], "universal_anisotropy_index": 0.14, "bulk_over_shear_modulus": 1.53, "young_moduli_along_x_y_z_GPa": [184, 244, 185], "linear_compressibilities_along_x_y_z_per_TPa": [2.57, 2.18, 2.5], "longitudinal_sound_speed_km_per_s": 8.37, "transverse_sound_speed_km_per_s": 4.94, "mean_sound_speed_km_per_s": 5.47, "debye_temperature_K": 706, "minimum_lattice_thermal_conductivity_W_per_m_K": 1.9}, "ground_state": {"method": "r²SCAN", "program": "dft", "energy_above_hull_meV_per_atom": 14, "magnetic_order": "none"}, "notes_on_the_results": {"notes": ["The remaining notes are on the crystal's structure and ground state.", "The crystal lies 14 meV per atom above another structure of this formula, one from our own calculations in space group P4/m."]}, "run_times": {"this_property": ["r²SCAN relaxation in a fixed cell for the elastic constants, 9 runs (9 atoms, 160 k-points): from 10 s (2 steps) to 19 s (5 steps) on 16 vCPUs (AMD EPYC), summing to 2.0 min."]}}